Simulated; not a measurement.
{"material": "rock-salt SrO with 2 Be for Sr in 16 formula units, with its cations in a quasi-random order, stress-free", "wanted": "its permittivity, soft modes and gap, as a capacitor's dielectric", "series": ["rock-salt MO with 2 Be for M in 16 formula units, with its cations in a quasi-random order, stress-free: M changes", "rock-salt SrO with n times 1 Be for Sr, with its cations in a quasi-random order, stress-free: the share changes", "rock-salt SrO with 2 M for Sr in 16 formula units, with its cations in a quasi-random order, stress-free: M changes"], "method": "Plane-wave PAW DFT in VASP 6.6.1 (a patched build, r10), at 0 K and without spin, in a neutral periodic cell, Sr₁₄Be₂O₁₆. It has a cutoff of 600 eV, mostly the GW potentials, a correction for Pulay stress, and 16 k-points, moved a quarter of a step off Γ. Its cations' order is the one in that cell whose pair correlations are nearest to a random alloy's. The learned potential PET-MAD searched for distortions from 198 shaken starts, and PBEsol relaxed its lowest 3 minima and went on from the lowest. As each Be can leave its site in many ways, the stress-free cell at first had three searches, of which a later one replaced the first only if PBEsol put it 3 meV per formula unit lower. Each functional relaxed the atoms and the lattice itself, and went on downhill wherever a vibration at Γ was unstable, alone or with a strain, whose stiffness was taken from the learned potential. So only distortions with this cell's period were tried. PBEsol then relaxed the cell again from the lowest minimum of at least eight more searches, each four times as long as the first and from another seed. None ended in another form of this phase that was clearly lower. Lower forms may remain. Force constants are by central differences: along all 93 directions in PBEsol, and along the soft and polar ones (13 in r²SCAN+rVV10 and 13 in the LDA) in the others, with PBEsol's between the rest. Optical permittivities and Born charges are by perturbation theory, which VASP doesn't have for meta-GGAs. So each permittivity that is labelled r²SCAN+rVV10 has that functional's structure and forces, but PBEsol's optical part and Born charges on that structure. For fields of 1 MV/cm, the atoms are relaxed at fixed strain under the field's forces on their zero-field Born charges, with the symmetry that the field leaves. Gaps are on a finer mesh through Γ. A hybrid's is for the r²SCAN+rVV10 structure, as PBEsol's gap there plus the hybrid's change from it on a coarse mesh. The dielectric-dependent hybrid is PBE0 with its share of exact exchange set to 1 over PBEsol's mean optical permittivity there.", "definitions": "Permittivities are relative and at fixed strain, for one domain with classical ions at 0 K, and have no part from moving walls, hopping defects or carriers. a, b and c are the conventional axes of the ideal rock-salt structure, as this cell deforms them. Where it shears them, values along a, b and c are along the three perpendicular directions that lie nearest to them. A mean is a third of the trace. A numerical range is for every force constant being 0.1 eV/Å² stiffer or softer, and a permittivity is given as over a value where a direction that carries a dipole is too flat to resolve. The permittivity between two fields is the change in electric displacement over the change in field, each applied to the relaxed cell. An axis's soft mode is the lowest transverse vibration that gives at least a tenth of the ions' permittivity along it, or else the one that gives most. Where several give about a tenth, a slight change in the forces can change which that is. A negative frequency is an imaginary one. A polar distortion is one that allows a polarisation which the ions on their ideal sites wouldn't, and may be only a dopant's off-centring. Shifts are from the nearest ideal sites, less the anions' mean shift. Their polarisation has no part from the electrons, and includes that of the atoms that move around a dopant or vacancy, which isn't ferroelectricity. Space groups hold within 0.012 Å, and coordinations are Hoppe's effective ones. A cell's framework is the bonds of the cations on Sr's sites, up to 1.3 times each one's mean length. The cell counts as its phase while it keeps most of the ideal framework's bonds, gains few others, and keeps roughly its shape, so it may be tilted, distorted, or rebuilt around a dopant.", "known_errors": ["Against measurements, where the first method is judged by marks that were set beforehand. In these checks alone, a cell with any polar distortion counts as having a 1/ε of 0, since none of the measured crystals is ferroelectric.", "1/ε of rock-salt oxides at room temperature, in r²SCAN+rVV10, PBEsol and the LDA: 4 values are off by a mean 20%, 32% and 29%, or with signs −18%, −32% and −27% (mark 20%). That passes.", "1/ε between undoped oxides or their axes, in r²SCAN+rVV10, PBEsol and the LDA: 20 changes are off by 23%, 24% and 26% of their mean size (mark 50%); the sign is right in 20, 20 and 20 of 20 (mark 80%). That passes. Scored again afterwards, with each polar cell's own permittivity: 20 changes are off by 24%, 26% and 26% of their mean size; the sign is right in 20, 19 and 20 of 20.", "1/ε with doping or alloying, in rutile, perovskites and MgO, where Al in rutile has only a sign, in r²SCAN+rVV10, PBEsol and the LDA: 7 changes are off by 132%, 122% and 136% of their mean size (mark 50%); the sign is right in 8, 5 and 7 of 10 (mark 80%). That misses. Scored again afterwards, with each polar cell's own permittivity: 7 changes are off by 62%, 72% and 63% of their mean size; the sign is right in 8, 6 and 7 of 10.", "The permittivity in a field has no check against measurements for such oxides.", "Undoped oxides' soft modes at room temperature, in r²SCAN+rVV10, PBEsol and the LDA: 11 values are off by a mean 17%, 27% and 15%, or with signs −14%, −27% and −9% (mark 15%). That misses.", "Undoped oxides' lattice constants at room temperature, in r²SCAN+rVV10, PBEsol and the LDA: 12 values are off by a mean 0.2%, 0.3% and 1.2%, or with signs −0.2%, −0.3% and −1.2% (mark 0.5%). That passes.", "Undoped oxides' optical permittivity, which for the first method is PBEsol's on its structure, in r²SCAN+rVV10, PBEsol and the LDA: 7 values are off by a mean 15%, 16% and 15%, or with signs 15%, 16% and 15% (mark 10%). That misses.", "Undoped oxides' gaps, mostly optical ones, in HSE06, the dielectric-dependent hybrid, r²SCAN+rVV10, PBEsol and the LDA: 18 values are off by a mean 8%, 6%, 29%, 42% and 40%, or with signs −2.6%, 3.0%, −29%, −42% and −40% (mark 10%); 11 changes are off by 38%, 20%, 38%, 48% and 43% of their mean size (mark 50%); the sign is right in 10, 11, 10, 9 and 10 of 11 (mark 80%). That passes.", "A finer k-mesh moved a soft mode's force constant by up to 0.1 eV/Å² in rutile, anatase and SrTiO₃, which is about 3% of a permittivity of 100, and 30% of one of 1,000. Equivalent axes can differ by as much. Four cases were repeated whole on finer meshes, which moved their gaps by under 1%.", "In the first 63 repeats in Quantum ESPRESSO, with other potentials, PBEsol's 1/ε differed by a median 3%. Soft crystals differed more: KTaO₃'s permittivity was about 330 here and 2,500 there, and BaO's 109 and 75.", "A doped cell is one arrangement, and not an average over them. So the arrangement, and the cell's shape, can decide the sign of a change, and of a trend with the share.", "The learned potential slightly favours polar forms. Of the first 135 cells that were searched again from another seed, two ended lower, by 1 and 4 meV per formula unit. "], "static_permittivity_along_a_b_c": {"r²SCAN+rVV10": [13.7, 13.8, 14.6], "PBEsol": [15.2, 15.5, 16.4], "LDA": [14.3, 14.5, 15.3]}, "mean_static_permittivity": {"r²SCAN+rVV10": 14.1, "PBEsol": 15.7, "LDA": 14.7}, "principal_static_permittivities": {"r²SCAN+rVV10": [13.4, 13.9, 14.9], "PBEsol": [14.8, 15.6, 16.7], "LDA": [14.0, 14.6, 15.5]}, "optical_permittivity_along_a_b_c": {"PBEsol on the r²SCAN+rVV10 structure": [3.7, 3.7, 3.68], "PBEsol": [3.7, 3.7, 3.68], "LDA": [3.72, 3.72, 3.7]}, "along c (the most polarisable axis in PBEsol)": {"static_permittivity's_numerical_range": {"r²SCAN+rVV10": [14.4, 14.9], "PBEsol": [16.1, 16.8], "LDA": [15.0, 15.6]}, "permittivity_between_fields_of_±1_MV_per_cm": {"r²SCAN+rVV10": 14.6, "PBEsol": 16.5, "LDA": 15.3}, "polarisation_gained_in_each_field_uC_per_cm2": {"r²SCAN+rVV10": [1.2, 1.2], "PBEsol": [1.37, 1.37], "LDA": [1.27, 1.27]}, "energy_stored_in_each_field_J_per_cm3": {"r²SCAN+rVV10": [0.6, 0.6], "PBEsol": [0.69, 0.69], "LDA": [0.64, 0.64]}}, "soft_mode_along_a_b_c_per_cm": {"r²SCAN+rVV10": [182, 215, 217], "PBEsol": [176, 206, 205], "LDA": [184, 218, 215]}, "its_share_of_the_ions'_permittivity": {"r²SCAN+rVV10": [0.14, 0.11, 0.29], "PBEsol": [0.17, 0.25, 0.25], "LDA": [0.15, 0.21, 0.18]}, "the_cell's_lowest_and_highest_optical_vibration_per_cm": {"PBEsol": [73, 814]}, "gap_eV": {"r²SCAN+rVV10": 4.08, "PBEsol": 3.56, "LDA": 3.48, "HSE06": 5.12, "dielectric-dependent hybrid": 6.02}, "dielectric-dependent_hybrid's_share_of_exact_exchange": 0.271, "space_group": {"r²SCAN+rVV10": "P-1", "PBEsol": "P-1", "LDA": "P-1"}, "a_b_c_A": {"r²SCAN+rVV10": [5.092, 5.086, 5.107], "PBEsol": [5.081, 5.075, 5.094], "LDA": [5.02, 5.014, 5.034]}, "angles_deg": {"r²SCAN+rVV10": [89.3, 87.1, 87.8], "PBEsol": [89.3, 87.2, 87.9], "LDA": [89.4, 87.2, 87.9]}, "volume_per_formula_unit_A3": {"r²SCAN+rVV10": 32.99, "PBEsol": 32.77, "LDA": 31.62}, "mean_polar_shift_of_Sr_along_a_b_c_A": {"r²SCAN+rVV10": [0.0, 0.0, 0.0], "PBEsol": [0.0, 0.0, 0.0], "LDA": [0.0, 0.0, 0.0]}, "what_explains_them_in_r²SCAN+rVV10": {"by_element": {"Be": {"mean_bond_A": 1.6, "shortest_bond_A": 1.582, "coordination": 3.0, "largest_shift_A": 1.3, "mean_PBEsol_born_charge_along_a_b_c_e": [1.56, 1.67, 1.51]}, "Sr": {"mean_bond_A": 2.54, "shortest_bond_A": 2.351, "coordination": 5.6, "largest_shift_A": 0.33, "mean_PBEsol_born_charge_along_a_b_c_e": [2.41, 2.4, 2.42]}, "O": {"largest_shift_A": 0.64, "mean_PBEsol_born_charge_along_a_b_c_e": [-2.31, -2.31, -2.31]}}, "framework's_bonds": {"ideal": 96, "lost": 6, "new": 0}, "valence_edge": {"over_the_mean_potential_at_the_oxygen_cores_eV": 121.15, "elements'_shares": {"O": 0.91, "Sr": 0.09}}, "conduction_edge": {"over_the_mean_potential_at_the_oxygen_cores_eV": 125.23, "elements'_shares": {"Sr": 0.92, "O": 0.08}}}, "changes": {"from": "rock-salt SrO, stress-free", "1000 over the mean static permittivity": {"r²SCAN+rVV10": 12.4, "PBEsol": 12.8, "LDA": 14.0, "methods_agree_on_the_sign": "yes"}, "the permittivity between fields of ±1 MV/cm along the most polarisable axis": {"r²SCAN+rVV10": -2.3, "PBEsol": -3.1, "LDA": -3.4, "methods_agree_on_the_sign": "yes"}, "the gap, in eV": {"r²SCAN+rVV10": 0.33, "PBEsol": 0.37, "LDA": 0.37, "HSE06": 0.31, "dielectric-dependent hybrid": 0.4, "methods_agree_on_the_sign": "yes"}}, "r²SCAN+rVV10_structure": {"cell_A": [[5.314, 5.208, 5.262], [5.055, 5.152, -4.947], [-5.123, 4.961, -5.206]], "fractional_positions": {"Be": "0.3932 0.9881 0.7436; 0.1068 0.2619 0.0064", "Sr": "0.9985 0.2348 0.2792; 0.9976 0.9946 0.9961; 0.0117 0.7392 0.7503; 0.0227 0.4695 0.5461; 0.5024 0.2554 0.7539; 0.2633 0.4839 0.2593; 0.2367 0.7661 0.4907; 0.5015 0.0152 0.4708; 0.7359 0.0040 0.2384; 0.7641 0.2460 0.5116; 0.7201 0.5241 0.7367; 0.4773 0.7805 0.2039; 0.4883 0.5108 0.9997; 0.7799 0.7259 0.0133", "O": "0.9733 0.9937 0.4812; 0.0038 0.2756 0.8109; 0.0204 0.4514 0.0148; 0.4962 0.9744 0.9391; 0.2245 0.0581 0.1991; 0.4951 0.5087 0.4954; 0.0049 0.7413 0.2546; 0.2602 0.5205 0.7311; 0.2755 0.1919 0.5509; 0.5267 0.2563 0.2688; 0.7566 0.9940 0.7490; 0.4796 0.7986 0.7352; 0.2398 0.7295 0.0189; 0.7619 0.4983 0.2613; 0.7434 0.2560 0.0010; 0.7381 0.7517 0.4887"}}, "run_times": ["a search with the learned potential PET-MAD, 5 runs (8 to 32 atoms): 34 to 168 s each on 16 vCPUs (AMD EPYC, Intel Xeon).", "a search with the learned potential PET-MAD, 17 runs (32 atoms): 127 to 256 s each on 32 vCPUs (AMD EPYC, Intel Xeon).", "PBEsol relaxation in VASP, 8 runs (32 atoms): 128 to 736 s each on 32 vCPUs (AMD EPYC, Intel Xeon).", "PBEsol forces on displaced atoms in VASP, 8 runs (32 atoms): 1,459 to 2,298 s each on 32 vCPUs (AMD EPYC).", "r²SCAN+rVV10 relaxation in VASP, 8 runs (32 atoms): 664 to 1,357 s each on 32 vCPUs (AMD EPYC, Intel Xeon).", "PBEsol permittivity and Born charges by perturbation theory in VASP, 2 runs (32 atoms): 1,388 to 1,526 s each on 32 vCPUs (AMD EPYC, Intel Xeon).", "r²SCAN+rVV10 forces on displaced atoms in VASP, 6 runs (32 atoms): 637 to 1,310 s each on 32 vCPUs (AMD EPYC, Intel Xeon).", "r²SCAN+rVV10 relaxation under constant forces in VASP (32 atoms): 1,163 s on 32 vCPUs (AMD EPYC).", "PBEsol relaxation under constant forces in VASP (32 atoms): 385 s on 32 vCPUs (AMD EPYC).", "LDA relaxation in VASP, 3 runs (32 atoms): 559 to 1,228 s each on 32 vCPUs (AMD EPYC, Intel Xeon).", "LDA forces on displaced atoms in VASP, 3 runs (32 atoms): 470 to 722 s each on 32 vCPUs (AMD EPYC, Intel Xeon).", "LDA permittivity and Born charges by perturbation theory in VASP (32 atoms): 1,398 s on 32 vCPUs (AMD EPYC).", "LDA relaxation under constant forces in VASP (32 atoms): 364 s on 32 vCPUs (AMD EPYC).", "r²SCAN+rVV10 levels on a fine mesh in VASP (32 atoms): 742 s on 32 vCPUs (AMD EPYC).", "PBEsol levels on a fine mesh in VASP, 2 runs (32 atoms): 340 to 646 s each on 32 vCPUs (AMD EPYC, Intel Xeon).", "LDA levels on a fine mesh in VASP (32 atoms): 441 s on 32 vCPUs (AMD EPYC).", "HSE06 single point in VASP, 3 runs (8 to 32 atoms): 30 to 2,907 s each on 32 vCPUs (AMD EPYC).", "dielectric-dependent hybrid single point in VASP (32 atoms): 3,002 s on 32 vCPUs (Intel Xeon).", "a relaxation with the learned potential PET-MAD (32 atoms): 49 s on 8 vCPUs (Intel Xeon).", "PBEsol relaxation in VASP, 4 runs (8 to 16 atoms): 9 to 211 s each on 16 vCPUs (AMD EPYC).", "PBEsol forces on displaced atoms in VASP (16 atoms): 356 s on 16 vCPUs (AMD EPYC).", "r²SCAN+rVV10 relaxation in VASP, 2 runs (8 to 16 atoms): 57 to 925 s each on 16 vCPUs (AMD EPYC, Intel Xeon).", "PBEsol permittivity and Born charges by perturbation theory in VASP (16 atoms): 752 s on 16 vCPUs (AMD EPYC).", "r²SCAN+rVV10 forces on displaced atoms in VASP (16 atoms): 888 s on 16 vCPUs (AMD EPYC).", "LDA relaxation in VASP, 2 runs (8 to 16 atoms): 5 to 299 s each on 16 vCPUs (AMD EPYC, Intel Xeon).", "LDA forces on displaced atoms in VASP (16 atoms): 158 s on 16 vCPUs (Intel Xeon).", "PBEsol levels on a fine mesh in VASP, 2 runs (8 to 16 atoms): 25 to 141 s each on 16 vCPUs (AMD EPYC, Intel Xeon)."]}